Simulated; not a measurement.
{"material": "amorphous Hf₀.₇B₀.₃O₁.₈₅ on monolayer WSe₂", "family": "amorphous insulators on monolayer channels", "design": {"channel": "WSe2", "host": "Hf", "guest": "B", "share": 0.3, "nitrogen": 0}, "what": "one cell of amorphous Hf₀.₇B₀.₃O₁.₈₅", "formula": "Hf28B12O74", "method": "Quenched from the melt with the learned potential PET-MAD, which also gave the vibrations, and relaxed with its cell in r²SCAN (our DFT code). The gap with vibrations is from one snapshot, so its difference from the gap at rest is noisy. A gap is at Γ. It passes over one filled level for every 20 anions, and up to as many empty ones that are spread over fewer than ten atoms. The optical permittivity is from r²SCAN in VASP.", "check_against_measurements": {"summary": "This method failed its check, against 20 barriers for holes by photoemission on MoS₂ and WS₂ of one or more layers. A change of insulator was 1.31 eV off (root mean square), where 0.5 was allowed and predicting no change gives 1.28. The values were 1.0 eV off, and the worst, one each of TiO₂ and ZnO, 2.5 eV. Three changes of channel on silica were 0.95 eV off, against 0.57. Six conduction edges by internal photoemission were from 0.4 eV too low to 1.4 eV too high. These figures are from before hydrogen was tethered to the anions in the melt. The channel's gap, which the barrier for electrons subtracts, is unchecked, as are the density, the permittivity and the bonds.", "properties": {}}, "caveats": ["By our own rule, a cell is partly crystallised if its cations' strongest Bragg peak is over half a perfect crystal's. Glassy ones have 0.15 to 0.4 of it, and some lie between.", "The hybrid's gaps of these glasses can miss those of real films by about 2 eV either way. Silica's is 9.9 eV against a measured 8.9 (Afanas'ev and Stesmans, 2000)."], "quench_ps": 13.8, "partly_crystallised": false, "density_g_cm3": 6.88, "optical_permittivity_zz": 3.352, "gap_ev": {"r2scan": 4.677, "hse06": 5.816, "dielectric_dependent_pbe0": 7.056, "dielectric_dependent_pbe0_with_vibrations": 7.192}, "cations": {"B": {"anions_around": 3.167, "median_bond_angstrom": 1.388}, "Hf": {"anions_around": 6.464, "median_bond_angstrom": 2.108}}, "largest_force_left_ev_angstrom": 0.093, "structure_from_learned_potential": {"lattice_angstrom": [[11.48, 0.0, 0.0], [0.0, 11.48, 0.0], [0.0, 0.0, 11.48]], "sites_fractional": [["O", 0.0173, 0.9407, 0.1465], ["O", 0.4623, 0.5676, 0.6171], ["O", 0.4069, 0.727, 0.0685], ["Hf", 0.4882, 0.254, 0.379], ["O", 0.4113, 0.4326, 0.8669], ["Hf", 0.6704, 0.6481, 0.3826], ["Hf", 0.3798, 0.2848, 0.9926], ["O", 0.7952, 0.7985, 0.2771], ["Hf", 0.4211, 0.6953, 0.2644], ["O", 0.6637, 0.9611, 0.1807], ["O", 0.7925, 0.1067, 0.0711], ["O", 0.0112, 0.6139, 0.1657], ["O", 0.181, 0.9654, 0.7949], ["O", 0.1983, 0.533, 0.4356], ["O", 0.2868, 0.7276, 0.3753], ["Hf", 0.5791, 0.9503, 0.3488], ["B", 0.5068, 0.3756, 0.17], ["Hf", 0.0847, 0.643, 0.8065], ["O", 0.9358, 0.4359, 0.0911], ["Hf", 0.3882, 0.9274, 0.085], ["O", 0.1961, 0.5536, 0.6643], ["B", 0.4951, 0.7322, 0.9824], ["B", 0.6779, 0.3363, 0.9376], ["Hf", 0.347, 0.5565, 0.0117], ["O", 0.6414, 0.5259, 0.5101], ["O", 0.3029, 0.5813, 0.1908], ["O", 0.3206, 0.7819, 0.6157], ["O", 0.9294, 0.8605, 0.5882], ["Hf", 0.9, 0.8145, 0.4233], ["O", 0.046, 0.7473, 0.3694], ["O", 0.551, 0.3532, 0.6665], ["O", 0.4289, 0.2178, 0.5505], ["B", 0.4163, 0.0963, 0.5422], ["O", 0.479, 0.2602, 0.1598], ["O", 0.9706, 0.2022, 0.814], ["O", 0.7496, 0.5079, 0.2924], ["Hf", 0.7745, 0.1593, 0.4145], ["O", 0.5714, 0.8199, 0.9956], ["B", 0.0107, 0.494, 0.1628], ["O", 0.1304, 0.1091, 0.3036], ["O", 0.1249, 0.3093, 0.6931], ["B", 0.984, 0.7772, 0.6499], ["O", 0.9355, 0.6735, 0.6878], ["O", 0.9037, 0.1661, 0.5209], ["O", 0.1231, 0.0851, 0.626], ["Hf", 0.8784, 0.2548, 0.1095], ["Hf", 0.6175, 0.1358, 0.1138], ["B", 0.6565, 0.3277, 0.6042], ["B", 0.6926, 0.4189, 0.2498], ["O", 0.5666, 0.4064, 0.2718], ["O", 0.4742, 0.4451, 0.0835], ["O", 0.1255, 0.1001, 0.9671], ["Hf", 0.3153, 0.6368, 0.5381], ["O", 0.238, 0.6001, 0.8838], ["Hf", 0.132, 0.145, 0.795], ["Hf", 0.8541, 0.9795, 0.202], ["O", 0.9615, 0.97, 0.3575], ["O", 0.8708, 0.1609, 0.2674], ["O", 0.4772, 0.0686, 0.0425], ["O", 0.4734, 0.5999, 0.4136], ["O", 0.3632, 0.0277, 0.6163], ["O", 0.2522, 0.2048, 0.0995], ["O", 0.5932, 0.673, 0.2215], ["O", 0.6508, 0.2625, 0.5005], ["Hf", 0.6987, 0.7723, 0.1133], ["B", 0.1438, 0.1722, 0.0543], ["O", 0.2691, 0.9801, 0.1859], ["O", 0.4582, 0.868, 0.2431], ["O", 0.8495, 0.8461, 0.0637], ["O", 0.3303, 0.2844, 0.3254], ["O", 0.7427, 0.9931, 0.4118], ["Hf", 0.0166, 0.7751, 0.0635], ["O", 0.7978, 0.3262, 0.9603], ["B", 0.4344, 0.3392, 0.5969], ["O", 0.1598, 0.7724, 0.1722], ["Hf", 0.2412, 0.4178, 0.7997], ["O", 0.4664, 0.0652, 0.4351], ["O", 0.6765, 0.6179, 0.724], ["Hf", 0.9494, 0.3534, 0.7374], ["O", 0.1093, 0.8099, 0.9148], ["O", 0.2545, 0.4073, 0.0079], ["O", 0.7336, 0.3281, 0.1847], ["O", 0.8569, 0.4941, 0.789], ["O", 0.7374, 0.628, 0.0337], ["Hf", 0.1733, 0.2704, 0.264], ["O", 0.0997, 0.7848, 0.6805], ["O", 0.6147, 0.1497, 0.2952], ["Hf", 0.1356, 0.4136, 0.5472], ["O", 0.4655, 0.404, 0.4875], ["Hf", 0.221, 0.9226, 0.6206], ["O", 0.4872, 0.6427, 0.9048], ["O", 0.0647, 0.4601, 0.8324], ["O", 0.3301, 0.3765, 0.6447], ["O", 0.1117, 0.2792, 0.437], ["O", 0.7599, 0.3672, 0.6457], ["Hf", 0.8, 0.5555, 0.6265], ["Hf", 0.5453, 0.5247, 0.7773], ["Hf", 0.1534, 0.6281, 0.2877], ["B", 0.1969, 0.8917, 0.8883], ["O", 0.9707, 0.4475, 0.583], ["B", 0.5159, 0.5209, 0.5081], ["O", 0.5974, 0.2548, 0.9678], ["O", 0.1649, 0.9468, 0.4579], ["O", 0.5958, 0.8027, 0.4274], ["O", 0.0537, 0.229, 0.115], ["O", 0.2779, 0.2409, 0.852], ["O", 0.6544, 0.444, 0.8929], ["Hf", 0.1393, 0.9212, 0.2795], ["Hf", 0.8383, 0.5186, 0.9575], ["O", 0.966, 0.6461, 0.9417], ["O", 0.0896, 0.443, 0.2377], ["Hf", 0.0567, 0.1045, 0.4673], ["O", 0.2987, 0.8911, 0.9438], ["O", 0.817, 0.6654, 0.4812]]}, "structure_after_r2scan": {"lattice_angstrom": [[11.75, -0.261, -0.167], [-0.261, 11.153, 0.061], [-0.167, 0.061, 11.634]], "sites_fractional": [["O", 0.0037, 0.9409, 0.1756], ["O", 0.4772, 0.5815, 0.6104], ["O", 0.4049, 0.7237, 0.0469], ["Hf", 0.4854, 0.2498, 0.3812], ["O", 0.3925, 0.4076, 0.9036], ["Hf", 0.6869, 0.6796, 0.3885], ["Hf", 0.3532, 0.2464, 0.9996], ["O", 0.8111, 0.806, 0.3086], ["Hf", 0.4386, 0.672, 0.2477], ["O", 0.653, 0.9501, 0.1719], ["O", 0.7827, 0.1146, 0.1051], ["O", 0.0069, 0.63, 0.1766], ["O", 0.157, 0.9575, 0.7862], ["O", 0.1955, 0.5489, 0.4224], ["O", 0.3124, 0.7236, 0.3524], ["Hf", 0.5654, 0.9589, 0.3375], ["B", 0.5229, 0.4016, 0.1659], ["Hf", 0.0616, 0.6213, 0.8413], ["O", 0.9187, 0.4481, 0.1016], ["Hf", 0.3539, 0.9161, 0.0971], ["O", 0.239, 0.5208, 0.6332], ["B", 0.4847, 0.7258, 0.9581], ["B", 0.6656, 0.3083, 0.941], ["Hf", 0.3432, 0.5366, 0.0175], ["O", 0.6516, 0.5424, 0.5143], ["O", 0.291, 0.587, 0.1767], ["O", 0.3037, 0.7834, 0.5846], ["O", 0.0132, 0.844, 0.5922], ["Hf", 0.9368, 0.809, 0.4344], ["O", 0.0729, 0.7644, 0.3595], ["O", 0.5811, 0.3414, 0.6556], ["O", 0.4252, 0.2188, 0.5534], ["B", 0.4117, 0.0918, 0.5485], ["O", 0.5063, 0.3, 0.1019], ["O", 0.9525, 0.1962, 0.7805], ["O", 0.7477, 0.5305, 0.3046], ["Hf", 0.7981, 0.1946, 0.4066], ["O", 0.5687, 0.8117, 0.9612], ["B", 0.0025, 0.5066, 0.1652], ["O", 0.1294, 0.1202, 0.2892], ["O", 0.128, 0.3083, 0.6652], ["B", 0.0195, 0.7536, 0.6706], ["O", 0.9335, 0.6799, 0.7134], ["O", 0.9235, 0.2075, 0.5189], ["O", 0.1118, 0.0828, 0.6161], ["Hf", 0.8788, 0.2618, 0.1381], ["Hf", 0.6015, 0.1207, 0.0995], ["B", 0.672, 0.326, 0.5866], ["B", 0.7054, 0.4227, 0.2849], ["O", 0.5845, 0.3899, 0.2737], ["O", 0.4848, 0.5096, 0.1367], ["O", 0.0745, 0.0863, 0.9499], ["Hf", 0.3328, 0.6375, 0.5165], ["O", 0.2236, 0.5673, 0.8952], ["Hf", 0.1075, 0.1382, 0.7813], ["Hf", 0.8411, 0.979, 0.2286], ["O", 0.9546, 0.9808, 0.3932], ["O", 0.9094, 0.1621, 0.2807], ["O", 0.4413, 0.0694, 0.0463], ["O", 0.4891, 0.6011, 0.4057], ["O", 0.3506, 0.0261, 0.6204], ["O", 0.2204, 0.1589, 0.0822], ["O", 0.6124, 0.6968, 0.225], ["O", 0.6564, 0.2629, 0.4847], ["Hf", 0.6819, 0.7762, 0.0888], ["B", 0.1086, 0.1544, 0.0382], ["O", 0.2941, 0.9928, 0.2248], ["O", 0.46, 0.8544, 0.2287], ["O", 0.8389, 0.846, 0.0795], ["O", 0.3445, 0.2799, 0.2997], ["O", 0.7342, 0.0331, 0.371], ["Hf", 0.004, 0.7873, 0.0756], ["O", 0.7632, 0.3309, 0.0129], ["B", 0.462, 0.3352, 0.6044], ["O", 0.1699, 0.7975, 0.1572], ["Hf", 0.2436, 0.4126, 0.778], ["O", 0.4657, 0.0607, 0.4471], ["O", 0.6723, 0.5948, 0.7431], ["Hf", 0.9437, 0.3496, 0.7046], ["O", 0.0839, 0.8121, 0.9239], ["O", 0.277, 0.3733, 0.0854], ["O", 0.7741, 0.325, 0.2736], ["O", 0.8595, 0.474, 0.7962], ["O", 0.7141, 0.6209, 0.0215], ["Hf", 0.1863, 0.2827, 0.2337], ["O", 0.126, 0.7332, 0.7147], ["O", 0.5637, 0.1437, 0.266], ["Hf", 0.1225, 0.4281, 0.5272], ["O", 0.4731, 0.4075, 0.4948], ["Hf", 0.2051, 0.9182, 0.6153], ["O", 0.4697, 0.6269, 0.8886], ["O", 0.068, 0.4458, 0.8075], ["O", 0.3981, 0.3769, 0.6949], ["O", 0.1295, 0.2973, 0.4111], ["O", 0.7772, 0.3713, 0.6197], ["Hf", 0.7933, 0.5657, 0.6399], ["Hf", 0.5292, 0.5004, 0.7767], ["Hf", 0.1669, 0.6404, 0.2741], ["B", 0.1699, 0.8947, 0.8889], ["O", 0.9728, 0.4754, 0.5711], ["B", 0.5287, 0.5307, 0.5095], ["O", 0.6117, 0.2005, 0.939], ["O", 0.176, 0.9695, 0.4518], ["O", 0.6031, 0.8239, 0.4329], ["O", 0.0415, 0.2345, 0.0953], ["O", 0.2427, 0.2391, 0.8549], ["O", 0.6395, 0.4124, 0.8853], ["Hf", 0.1483, 0.9378, 0.2826], ["Hf", 0.8111, 0.5086, 0.958], ["O", 0.9474, 0.6362, 0.963], ["O", 0.0882, 0.4509, 0.2247], ["Hf", 0.0633, 0.124, 0.454], ["O", 0.2676, 0.9072, 0.9489], ["O", 0.8234, 0.6899, 0.5084]]}, "run_times": ["r²SCAN and HSE06 on the channel in our DFT code, 2 runs (3 to 12 atoms): 24 to 45 s each on 16 vCPUs (AMD EPYC, Intel Xeon).", "melt, quench and vibrations of the glass with PET-MAD, 6 runs (114 atoms): 2,538 to 2,713 s each on 4 vCPUs (AMD EPYC).", "r²SCAN relaxation of the glass in our DFT code, 6 runs (114 atoms): 170 to 969 s each on 16 vCPUs (AMD EPYC, Intel Xeon).", "levels of the glass in our DFT code, once with HSE06 and twice with dielectric-dependent PBE0, 6 runs (114 atoms): 505 to 909 s each on 16 vCPUs (AMD EPYC, Intel Xeon).", "melt and quench of the film with PET-MAD, 16 runs (143 atoms): 2,099 to 2,759 s each on 4 vCPUs (AMD EPYC).", "relaxation of the sheet on the film with PET-MAD and D3, 16 runs (179 atoms): 391 to 828 s each on 4 vCPUs (AMD EPYC, Intel Xeon).", "r²SCAN+rVV10 relaxation of the stack in our DFT code, 16 runs (179 atoms): 109 to 521 s each on 16 vCPUs (AMD EPYC, Intel Xeon)."]}